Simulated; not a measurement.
{"series": "CH* → C* + H* on Al₃Sc(111)", "what_changes": "the layer that covers the face", "about": "These values are gathered from the members' own records, and the series may have further members that aren't given here. A pair of members is compared in the methods that have both. The methods disagree on it if two put it in opposite orders, each by more than any stated margin, and it's otherwise too close to tell if one is within that margin. Signs are counted likewise. A percentage is null where the mean size is within the margin. Agreement between methods doesn't show that they're right.", "quantities": [{"quantity": "the top above the reactants, in eV", "methods_and_checks": ["Plane-wave PAW DFT. rev-vdW-DF2 made the structures and vibrations, from starts that learned potentials proposed, and r²SCAN+rVV10, optB88-vdW and RPBE are single points on those structures. optB88-vdW is close kin to rev-vdW-DF2, so their agreement shows little. RPBE has no dispersion, so it binds large fragments too weakly, to the slab and to each other. A star marks what is adsorbed. Energies are electronic, with no zero-point energy unless they say so. PET-MAD ran with D3 dispersion. A covered cell keeps its whole layer, and no barrier to getting through that is counted. Against 15 barriers of small molecules on Ru, Rh, Ir and NiAl, derived from measurements (three are those of functionals that match molecular beams, one of them RPBE), the mean absolute error was 0.41 eV (46% of the mean size) in rev-vdW-DF2, 0.50 (55%) in r²SCAN+rVV10, 0.35 (39%) in optB88-vdW and 0.16 (18%) in RPBE. On average rev-vdW-DF2 put the 7 from the gas 0.56 eV (77%) too low, the 5 splittings on the surface 0.29 eV (31%) too low and the 3 recombinations 0.28 eV (22%) too high. In rev-vdW-DF2, 29 differences between them of over 0.2 eV (0.87 on average) were 58% off, and 86% had the right sign. So rev-vdW-DF2 missed our pass mark (0.2 eV and 25%, with differences under 50% off and 85% right in sign). RPBE met it. Trends between faces are barely tested. No measured case had a halogen, a precursor or a large ligand, or was on Mo or a silicide. That check is of clean faces. Among spectators only two values were checked, water's binding among O on Ru and CO's barrier to burning among O on Rh (with 0.44 of a layer, against the measured 0.5), and the mean absolute error was 0.18 eV (20% of the mean size) in rev-vdW-DF2, 0.33 (37%) in r²SCAN+rVV10, 0.18 (21%) in optB88-vdW and 0.27 (30%) in RPBE. These are too few for a pass."], "members": [{"member": "none", "rev-vdW-DF2": 1.44, "r²SCAN+rVV10": 1.56, "optB88-vdW": 1.45, "RPBE": 1.54}, {"member": "Al*, 16 in the cell, or 13.8 a nm²", "note": "Its own record lists doubts.", "rev-vdW-DF2": 1.53, "r²SCAN+rVV10": 1.63, "optB88-vdW": 1.54, "RPBE": 1.6}, {"member": "N*, 17 in the cell, or 14.6 a nm²", "note": "Its own record lists doubts. ", "rev-vdW-DF2": 1.86, "r²SCAN+rVV10": 1.97, "optB88-vdW": 1.9, "RPBE": 2.15}], "agreement": {"margin": 0.05, "all methods but RPBE": {"on_each_member's_sign": {"agree": 3, "disagree": 0}, "on_each_pair's_order": {"agree": 3, "disagree": 0}}, "all methods": {"on_each_member's_sign": {"agree": 3, "disagree": 0}, "on_each_pair's_order": {"agree": 3, "disagree": 0}}, "r²SCAN+rVV10 against rev-vdW-DF2": {"on_each_member's_sign": {"agree": 3, "disagree": 0}, "on_each_pair's_order": {"agree": 3, "disagree": 0}, "mean_difference": 0.11, "mean_absolute_difference_as_percent_of_the_mean_size": 6.8, "mean_absolute_difference_in_changes_between_members_as_percent_of_their_mean_size": 4.8}, "optB88-vdW against rev-vdW-DF2": {"on_each_member's_sign": {"agree": 3, "disagree": 0}, "on_each_pair's_order": {"agree": 3, "disagree": 0}, "mean_difference": 0.02, "mean_absolute_difference_as_percent_of_the_mean_size": 1.2, "mean_absolute_difference_in_changes_between_members_as_percent_of_their_mean_size": 7.1}, "RPBE against rev-vdW-DF2": {"on_each_member's_sign": {"agree": 3, "disagree": 0}, "on_each_pair's_order": {"agree": 3, "disagree": 0}, "mean_difference": 0.153, "mean_absolute_difference_as_percent_of_the_mean_size": 9.5, "mean_absolute_difference_in_changes_between_members_as_percent_of_their_mean_size": 52.4}}}]}